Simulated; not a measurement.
{"formula": "Ce4N2S3", "space_group": "C2/m", "property": "electric field gradients and quadrupole couplings", "method": {"name": "r²SCAN", "program": "dft", "known_error": "These runs use the DFT code's usual PAW data, as the ground state did."}, "notes": ["The gradients are for atoms at rest. Vzz is the tensor's principal value of largest size. A coupling is the size of eQVzz/h, for the isotope's tabulated quadrupole moment Q (Stone, IAEA, INDC(NDS)-0833, 2021). A site's number counts its element's sites in the structure's order.", "Spin–orbit coupling is left out, which can move the gradients at and beside Ce. In our tests it moved some heavy elements' by next to nothing, and Bi's in Bi₂Se₃ by over half.", "The gradients are those of the magnetic state, whose order, uneven filling of the orbitals or slight distortion can give a site a gradient or an asymmetry that the structure's symmetry forbids. Where it makes a site's atoms differ, the largest is given. An NQR line leaves out the hyperfine field of that order, which would split it.", "The remaining notes are on the crystal's structure and ground state.", "r²SCAN leaves the 4f electron of trivalent Ce at the Fermi level, which can make an insulator a metal. A partly filled 4f shell has several states in r²SCAN, and a calculation can end in one that is up to 0.1 eV per atom above the lowest.", "r²SCAN can give a metal moments that are too large, or that the real one lacks, and can choose the wrong order."], "caution": "Some of these results are doubtful; see the notes after them.", "structure": {"cell": {"a": 13.535, "b": 4.002, "c": 10.437, "beta": 130.76}, "sites": [["Ce", "4i", 0.2511, 0, 0.3571], ["Ce", "4i", 0.4355, 0, 0.1379], ["N", "4i", 0.3497, 0, 0.6392], ["S", "2a", 0, 0, 0], ["S", "4i", 0.1645, 0, 0.7739]], "relaxed_in": "r²SCAN", "starting_structure": "a calculated one, made by putting other elements into a structure from the Materials Project or the Crystallography Open Database and relaxing it with the learned potential PET-OMat"}, "values": {"sites": {"Ce1": {"Vzz_1e21_V_per_m2": null}, "Ce2": {"Vzz_1e21_V_per_m2": null}, "N": {"Vzz_1e21_V_per_m2": -1.46, "asymmetry": 0.31, "Vzz_axis": "at 20° to its shortest bond (to Ce)", "isotope": "14N", "quadrupole_coupling_size_MHz": 0.724, "highest_NQR_line_MHz": 0.599}, "S1": {"Vzz_1e21_V_per_m2": 1.25, "asymmetry": 0.13, "isotope": "33S", "quadrupole_coupling_size_MHz": 2.09, "highest_NQR_line_MHz": 1.05}, "S2": {"Vzz_1e21_V_per_m2": 0.6, "asymmetry": 0.3, "isotope": "33S", "quadrupole_coupling_size_MHz": 1.01, "highest_NQR_line_MHz": 0.514}}}, "ground_state": {"method": "r²SCAN", "program": "dft", "energy_above_hull_meV_per_atom": 0, "magnetic_order": "ferromagnetic", "kind_of_order_is_decided_in_this_method": false}, "notes_on_the_results": {"notes": ["In 10²¹ V/m², Vzz comes out as +12.6 (asymmetry 0.48) at Ce1 and −11.0 (asymmetry 0.07) at Ce2. That isn't given as a value, since the f shell may be partly filled, and this calculation can't be relied on for which of its orbitals are filled.", "By Löwdin's projections in the DFT code, N's p orbital along the axis of Vzz holds 1.36 electrons, and the two across it 1.36 each on average. These counts move charge from anions to cations, so they compare only between sites with like neighbours, and to about 0.03 electron. In our tests an imbalance of under 0.2 electron followed the gradient poorly.", "At S1 and S2, a coarser mesh of k-points may change the gradient by up to a quarter, or by 0.04 × 10²¹ V/m² where it is small.", "The remaining notes are on the crystal's structure and ground state.", "The magnetic order is undecided, since the lowest states are too close to rank with confidence."]}, "run_times": {"this_property": ["r²SCAN single point with electric field gradients (9 atoms, 1,944 k-points, spin-polarised): 5.0 min on 16 vCPUs (Intel Xeon).", "r²SCAN single point with electric field gradients on a coarser k-mesh as a check (9 atoms, 882 k-points, spin-polarised): 2.7 min on 16 vCPUs (Intel Xeon).", "r²SCAN single point (9 atoms, 480 k-points, spin-polarised): 2.7 min on 16 vCPUs (Intel Xeon).", "Together these used 2.8 vCPU-hours."]}}